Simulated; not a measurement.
{"formula": "SrGa2O4", "space_group": "Ama2", "property": "lattice thermal conductivity", "of": {"temperature_K": 300}, "method": {"name": "harmonic phonons by finite displacements in r²SCAN", "program": "Our DFT code for the forces and phonopy 4.13 for the interpolation, with our own scripts for the force constants and sums", "known_error": "In our tests of r²SCAN, 11 of 136 crystals with a measured structure had an imaginary mode, and in 7 crystals whose lowest mode was at 20i to 73i cm⁻¹, VASP's lay within 9 cm⁻¹ of it."}, "notes": ["The remaining notes are on the crystal's structure and ground state.", "The gap in r²SCAN is typically 20 to 30% too narrow, by our tests."], "caution": "Some of these results are doubtful; see the notes after them.", "structure": {"cell": {"a": 8.59, "b": 8.982, "c": 5.317}, "sites": [["Sr", "4b", 0.25, 0.0053, 0], ["Ga", "8c", 0.0524, 0.1767, 0.4589], ["O", "4a", 0, 0, 0.3057], ["O", "4b", 0.25, 0.2195, 0.343], ["O", "8c", 0.0544, 0.1711, 0.8029]], "relaxed_in": "r²SCAN", "starting_structure": "a calculated one from the Open Quantum Materials Database"}, "values": {"conductivity_W_per_m_K": null}, "ground_state": {"method": "r²SCAN", "program": "our DFT code", "energy_above_hull_meV_per_atom": 28, "magnetic_order": "none"}, "notes_on_the_results": {"notes": ["No conductivity was calculated, since the Boltzmann equation needs every phonon to be real.", "There are imaginary modes at 1 of the 6 wavevectors that were calculated. The lowest calculated mode is 49i cm⁻¹ at Γ. It has 58% of its kinetic energy on O, 31% on Ga and 11% on Sr. O moves furthest. So the crystal would distort at 0 K, unless zero-point motion prevents it. Heat can make such a structure stable, which harmonic phonons can't show.", "The remaining notes are on the crystal's structure and ground state.", "The crystal lies 28 meV per atom above another structure of this formula, one from the Materials Project in space group P2_1/c."]}, "run_times": {"this_property": ["Our DFT code, r²SCAN single point (14 atoms, 128 k-points): 23 s on 4 vCPUs (AMD EPYC).", "Our DFT code, r²SCAN single point, 102 runs: from 7 s (14 atoms, 128 k-points) to 25 s (28 atoms, 64 k-points) on 16 vCPUs (AMD EPYC), summing to 30 min.", "Our DFT code, r²SCAN DFPT permittivity and Born charges with their ground state (14 atoms, 48 k-points, further k-points of its own for the field's response): 14 s on 16 vCPUs (AMD EPYC).", "phonopy, phonon spectrum and thermal properties from given force constants (14 atoms): 3 s on 4 vCPUs (AMD EPYC).", "phonopy, phonon density of states from given force constants (14 atoms): 2 s on 4 vCPUs (AMD EPYC).", "Together these used 8.0 vCPU-hours."]}}